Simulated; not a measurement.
{"formula": "NaNdO2", "space_group": "I4_1/amd", "property": "quasiparticle band gap", "method": {"name": "G₀W₀ from r²SCAN, without phonons or spin–orbit coupling", "program": "our DFT code", "known_error": "In our tests on five crystals with 4f electrons in the core, to which it gave 4 to 7 eV, G₀W₀ from r²SCAN lay 0.4 to 2.2 eV above the measured gap, mostly an edge of absorption, which real 4f levels can lower."}, "notes": ["The 4f electrons of Nd are held in the core, so this is the gap between the other bands, and any 4f level inside it is missed. There is no harder PAW file with that core, so every run has the usual one for Nd.", "Excitons absorb light below this gap: by some tens of meV in a covalent semiconductor, by up to several tenths of an eV in an oxide, and by 1 to 4 eV where molecular ions or separate groups, such as NO₂⁻ or VO₄³⁻, hold them.", "Our DFT code gives the quasiparticle levels, and our own scripts extrapolate them in plane waves and k-points and interpolate them onto a denser mesh of k-points.", "Coordinates of k are in the reciprocal axes of the conventional cell.", "The remaining notes are on the crystal's structure and ground state.", "Nd is calculated as trivalent, with its 4f electrons held in the core, so their moment and levels are left out. Its PAW file is pslibrary's, regenerated with an added f projector that was set by agreement with VASP."], "caution": "Some of these results are doubtful; see the notes after them.", "values": {"band_gap_eV": 5.58, "gap_type": "indirect, but nearly direct", "valence_top_at": "zone-boundary point k = (0, 0, 1)", "conduction_bottom_at": "Γ", "least_direct_gap_eV": 5.63, "least_direct_gap_at": "Γ", "numerical_error_eV": 0.11, "quasiparticle_weight_at_valence_top": 0.76, "quasiparticle_weight_at_conduction_bottom": 0.85, "gap_between_the_same_states_in_r²SCAN_eV": 4.04, "gap_between_the_same_states_with_bare_exchange_eV": 12.7}, "structure": {"origin_choice": 2, "cell": {"a": 4.748, "c": 10.958}, "sites": [["Na", "4a", 0, 0.75, 0.125], ["Nd", "4b", 0, 0.25, 0.375], ["O", "8e", 0, 0.25, 0.1552]], "relaxed_in": "r²SCAN", "starting_structure": "a calculated one from the Materials Project"}, "ground_state": {"method": "r²SCAN", "program": "our DFT code", "energy_above_hull_meV_per_atom": 0, "band_gap_eV": 4.04, "magnetic_order_without_4f_moments": "none"}, "notes_on_the_results": {"notes": ["Other k-points, in another valley or along a flat band, lie so near an edge in energy that whether the gap is direct is too close to tell. Taken at face value, the valence band is 0.02 eV lower at a point near k = (0, 0, 0.54) than at the zone-boundary point k = (0, 0, 1).", "On 64 k-points, with the screening and the empty bands cut off at 100 eV, G₀W₀'s gap is an unconverged 4.89 eV. Extrapolating the mesh, from 32 and 64 points, changes that by 0.00 eV. Extrapolating the basis, by runs with harder PAW files and cutoffs of up to 260 eV on a coarser mesh, and by a remainder that is fitted to higher cutoffs in small cells, changes it by +0.69 eV. The numerical error is about ±0.11 eV, mostly from the basis.", "The remaining notes are on the crystal's structure and ground state.", "Learned potentials relaxed some other structures of this formula and put them higher, and DFT didn't calculate them, so one may still be lower."]}, "run_times": {"this_property": ["Our DFT code, G₀W₀@r²SCAN quasiparticle energies with their ground state, 6 runs (8 atoms): from 14 s (2×2×2 k-mesh, 312 bands, 100 eV screening cutoff) to 79 s (2×2×2 k-mesh, 1,208 bands, 260 eV screening cutoff) on 4 vCPUs (Intel Xeon), summing to 3.8 min.", "Our DFT code, r²SCAN single point with band energies (8 atoms, 75 k-points, bands at 9 k-points): 11 s on 4 vCPUs (Intel Xeon).", "Together these used 16 vCPU-minutes."]}}